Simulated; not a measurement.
{"formula": "Sr2Pb2YCu3O8", "space_group": "Pmna", "property": "refractive index and optical absorption", "method": {"name": "r²SCAN by independent particles, moved to HSE06's gap, without excitons, local fields, phonons or spin–orbit coupling", "program": "dft", "known_error": "We have no test on magnets, and in our tests on 54 other crystals with direct gaps over 1.2 eV, it missed the refractive index measured below the gap by 3% on average."}, "notes": ["The onsets share the error of HSE06's gap. In our tests on nine magnetic oxides of copper, HSE06's gap was always wider than the measured one, by 1.4 eV on average.", "Coordinates of k are in the reciprocal axes of the conventional cell.", "The remaining notes are on the crystal's structure and ground state.", "r²SCAN binds monovalent Cu in oxides too weakly against divalent Cu and the metal, by about 0.1 eV for each Cu atom in our test against measurement. So it makes Cu₂O unstable against CuO and Cu, though the real one is stable.", "r²SCAN can choose the wrong magnetic order, or give one to a crystal that really has none."], "caution": "Some of these results are doubtful; see the notes after them.", "values": {"refractive_index_at_long_wavelengths": 2.39, "electronic_permittivity": 5.69, "refractive_index_at_589_nm": 2.6, "refractive_index_at_589_nm_by_polarisation": {"along a": 2.69, "along b": 2.43, "along c": 2.68}, "birefringence_at_long_wavelengths": 0.147, "birefringence_at_589_nm": 0.252, "abbe_number": null, "onset_of_direct_absorption_at_1_per_μm_eV": 2.47, "onset_above_band_gap_eV": 0.04, "onset_of_direct_absorption_at_10_per_μm_eV": 2.98, "direct_absorption_at_589_nm_per_μm": 0, "efficiency_of_an_ideal_solar_cell_0.5_μm_thick_by_direct_absorption_percent": 12.3}, "structure": {"cell": {"a": 5.359, "b": 15.749, "c": 5.429}, "sites": [["Sr", "4h", 0, 0.22, 0.0005], ["Pb", "4h", 0, 0.3874, 0.4915], ["Y", "2a", 0, 0, 0], ["Cu", "2d", 0, 0.5, 0], ["Cu", "4h", 0, 0.1035, 0.5003], ["O", "4g", 0.25, 0.0929, 0.25], ["O", "4g", 0.25, 0.9087, 0.25], ["O", "4h", 0, 0.2502, 0.508], ["O", "4h", 0, 0.3847, 0.065]], "relaxed_in": "r²SCAN", "starting_structure": "a calculated one from the Materials Project"}, "ground_state": {"method": "r²SCAN", "program": "dft", "energy_above_hull_meV_per_atom": 9, "magnetic_order": "antiferromagnetic"}, "notes_on_the_results": {"notes": ["Every transition is moved up by 1.70 eV, which makes the least direct gap 2.46 eV, as in HSE06. The band gap in HSE06 is 2.43 eV, and without phonons nothing is absorbed between the two.", "The transition across r²SCAN's least direct gap, at the zone-boundary point k = (0.5, 0.5, 0.5), is weak: its Kane energy 2|p|²/m is 0.12 eV, as a mean over polarisations (0.00 along a, 0.36 along b and 0.01 along c). Several states lie at each end, and the Kane energy is summed over those at one end. The first transition at that point whose mean Kane energy is 1 eV or more lies 1.58 eV higher.", "Some polarisation reaches 1 per μm at 2.46 eV, and at 2.63 eV all of them do, a spread of 0.17 eV. By axis, it is first reached at 2.63 eV along a, 2.46 eV along b and 2.62 eV along c.", "Up to 9 eV, the mean ε₂, smoothed by 0.1 eV, has peaks of 7.5 at 3.1 eV and 6.9 at 5.4 eV.", "The mean index rises by 0.2882 from 656 to 486 nm, for an Abbe number of 5.6, which doesn't count, since the crystal absorbs at or near those wavelengths.", "Sunlight (AM1.5G) offers 7.1 mA/cm² above the band gap of 2.43 eV, of which a film 500 nm thick on a mirror, with no reflection at its front, absorbs 6.3. With only the radiative loss of a perfect absorber with that gap, a film's efficiency would be 12.3%. That is as uncertain as the absorption near the edge.", "The shift exceeds the gap that it corrects, so the strength of the absorption near the edge is uncertain. Where that absorption is strong, the index is uncertain too, even at long wavelengths. In a magnet one shift for all transitions is crude, and those within an ion's own shell, which colour many such crystals, are missing. If p, d or f levels of Pb form a band edge, spin–orbit coupling mixes them, which can brighten a weak or forbidden transition, though not one that parity forbids, and can shrink the spread between polarisations.", "The remaining notes are on the crystal's structure and ground state.", "The ground state's band edges weren't searched for again with spin–orbit coupling, so its gap with that may be too wide.", "Without a U, the gap in r²SCAN of a compound with moments on an open d shell can be several times too narrow."]}, "run_times": {"this_property": ["HSE06 single point with band energies (32 atoms, 18 k-points, bands at 7 k-points, spin-polarised): 93 s on 32 vCPUs (AMD EPYC).", "r²SCAN single point with independent-particle optics (32 atoms, 100 k-points, 50-point k-mesh for the optics, 291 bands, k·p interpolation between the k-points, spin-polarised): 2.9 min on 16 vCPUs (AMD EPYC).", "r²SCAN single point with independent-particle optics (32 atoms, 100 k-points, 1 k-point for the optics, 72 empty bands, spin-polarised): 2.3 min on 16 vCPUs (AMD EPYC).", "Together these used 2.2 vCPU-hours."]}}